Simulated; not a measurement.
{"formula": "Sr2Au2SbP", "space_group": "P-6m2", "property": "relaxed structure and formation energy", "method": {"name": "r²SCAN+rVV10", "program": "dft"}, "notes": ["A learned potential took the relaxation's first steps, and DFT finished it. No distortion of lower symmetry was looked for, except any that an order of spins or orbitals brings, so the crystal may be unstable against one.", "The values with spin–orbit coupling rest on a further run, with no atom moved. All the others leave it out.", "The hull is built from a list of measured and predicted phases of these elements, in the same method. Most of those were relaxed by a learned potential and then loosely by DFT, which in a few left the potential's cell as it was.", "In our tests the cohesive energies of 22 transition metals missed by 0.4 eV per atom on average, and a compound carries its elements' errors in proportion.", "The states at the Fermi level are averaged over about 0.1 eV.", "A label such as Au1 counts that element's sites, in the structure's order.", "Our list of phases has no other structure of this formula, so none was compared."], "structure": {"cell": {"a": 4.538, "c": 8.534}, "sites": [["Sr", "2g", 0, 0, 0.2364], ["Au", "1c", "1/3", "2/3", 0], ["Au", "1f", "2/3", "1/3", 0.5], ["Sb", "1d", "1/3", "2/3", 0.5], ["P", "1e", "2/3", "1/3", 0]], "relaxed_in": "r²SCAN+rVV10", "before_relaxation": {"source": "a calculated one from the Open Quantum Materials Database", "space_group": "P-6m2", "cell": {"a": 4.594, "c": 8.667}, "sites": [["Sr", "2g", 0, 0, 0.235], ["Au", "1c", "1/3", "2/3", 0], ["Au", "1f", "2/3", "1/3", 0.5], ["Sb", "1d", "1/3", "2/3", 0.5], ["P", "1e", "2/3", "1/3", 0]]}}, "values": {"formation_energy_eV_per_atom": -0.975, "energy_above_hull_meV_per_atom": 48, "cohesive_energy_eV_per_atom": 3.95, "band_gap_eV": 0.0, "states_at_fermi_level_per_eV_per_atom": 0.07, "unenhanced_sommerfeld_coefficient_mJ_per_K2_per_mol_of_atoms": 0.16, "density_g_per_cm3": 7.88, "volume_Å3_per_atom": 25.37, "magnetic_order": "none", "formation_energy_with_spin_orbit_eV_per_atom": -0.981, "band_gap_with_spin_orbit_eV": 0.0, "states_at_fermi_level_with_spin_orbit_per_eV_per_atom": 0.06, "dimensions_of_bonding": 3, "is_polar": false, "nearest_neighbours_Å": {"Au–P": 2.62, "Au–Sb": 2.62, "Sr–Au": 3.31}, "neighbours": {"Sr": "6 Au (3 at 3.31 and 3 at 3.45 Å), 3 P at 3.31 Å and 3 Sb at 3.45 Å", "Au1": "3 P at 2.62 Å and 6 Sr at 3.31 Å [AuP₃ trigonal plane]", "Au2": "3 Sb at 2.62 Å and 6 Sr at 3.45 Å", "Sb": "3 Au at 2.62 Å and 6 Sr at 3.45 Å", "P": "3 Au at 2.62 Å and 6 Sr at 3.31 Å"}, "lowest_mixture_of_other_formulas": [{"formula": "SrAuP", "space_group": "P6_3/mmc", "share_of_atoms": 0.5, "formation_energy_eV_per_atom": -1.044, "structure_is_from": "the Materials Project"}, {"formula": "SrAuSb", "space_group": "P6_3/mmc", "share_of_atoms": 0.5, "formation_energy_eV_per_atom": -1.002}], "energy_above_that_mixture_meV_per_atom": 48}, "notes_on_the_results": {"notes": ["Through its 3 P, Sr shares a face with 1 Sr, edges with 3 Au, and corners with 12 Sr (Sr–P–Sr 87 to 133°) and 3 Au. Through its 3 P, Au1 shares edges with 6 Sr, and corners with 6 Sr and 6 Au (Au–P–Au 120°). That count leaves out Sb.", "The formation energy is relative to fcc Sr (ferromagnetic in r²SCAN+rVV10, unlike the real metal; the moments lower that metal by about 8 meV per Sr atom), fcc Au, rhombohedral Sb and black P (measured enthalpies usually start from red P or else from white P, which lies higher).", "No lower state came from starting with parallel spins.", "It has no gap, as the valence and conduction bands overlap, by at least 0.42 eV.", "With spin–orbit coupling it has no gap, as the valence and conduction bands overlap by at least 0.19 eV. Without it there is none, as they overlap by at least 0.42 eV. The two overlaps come from different k-points, so a change in them needn't all be the coupling's."], "on_the_method": {"known_error": "On compounds with a large volume per atom in our tests, it missed measured formation enthalpies by 0.06 eV per atom and volumes by 1.7% on average. Its competing phases and elements may have used any of our builds. Put on one zero, their energies agreed within 0.13 meV per atom in nine of ten, but about one magnetic run in fifty ended in another state."}}, "run_times": {"relaxation_and_ground_state": ["The learned potential PET-MAD, first guess at the structure, which DFT may not use (6 atoms): 11 s on 4 vCPUs (AMD EPYC).", "r²SCAN+rVV10 single point, 5 runs (6 atoms): from 7 s (256 k-points, light settings) to 14 s (726 k-points) on 4 vCPUs (AMD EPYC), summing to 53 s.", "r²SCAN+rVV10 relaxation (6 atoms, 320 k-points, 5 steps): 16 s on 4 vCPUs (AMD EPYC).", "r²SCAN+rVV10 single point with band energies, 2 runs (6 atoms, 405 k-points): 7 s (bands at 147 k-points) and 12 s (bands at 413 k-points) on 16 vCPUs (AMD EPYC).", "r²SCAN+rVV10 single point with band energies (6 atoms, 405 k-points, bands at 29 k-points): 19 s on 4 vCPUs (Intel Xeon).", "r²SCAN+rVV10 single point with density of states (6 atoms, 196 k-points, 1,568-point k-mesh for the density of states): 21 s on 4 vCPUs (AMD EPYC).", "r²SCAN+rVV10+SOC single point with density of states (6 atoms, 196 k-points, 1,568-point k-mesh for the density of states): 37 s on 16 vCPUs (AMD EPYC).", "r²SCAN+rVV10+SOC single point with band energies (6 atoms, 196 k-points, bands at 11 k-points): 7 s on 16 vCPUs (AMD EPYC).", "Together these used 25 vCPU-minutes."]}}